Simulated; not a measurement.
{"formula": "Tl2C2O4", "space_group": "P2_1/c", "property": "Seebeck coefficient against doping and temperature", "of": {"carriers": "electrons"}, "method": {"name": "Boltzmann equation at a constant relaxation time, on r²SCAN's bands with spin–orbit coupling", "program": "The DFT code and BoltzTraP2 26.3.1", "known_error": "In our only tests with gaps over 1 eV in r²SCAN, on three oxides and TiCoSb, whose gaps reach 2.2 eV, it fell short of all 14 measured coefficients, typically by a third."}, "notes": ["BoltzTraP2 interpolated the bands from 305 k-points that symmetry leaves distinct, and misses further points near the edges by about 1 meV.", "Each mass is that of one parabolic band with as many electrons and the same conductivity or Seebeck coefficient.", "The values without an axis are for grains of all orientations side by side. In so low a symmetry the axes are the conductivity's principal ones, which are found anew at each doping and temperature.", "While one sign of carrier conducts, the coefficient depends on how the relaxation time changes with energy, and not on its length. The second set of values has scattering in proportion to the density of states, which in doped crystals missed measurements by more, nearly always falling short, and sometimes had the wrong sign.", "The highest power factor is sought among the dopings of 10¹⁷ to 10²¹ per cm³ that give the coefficient the carriers' own sign, and leave the Fermi level within 0.5 eV of the gap.", "Doping only moves the Fermi level in the static crystal's bands, which is crude at 10²¹ per cm³. Phonon drag and polarons are left out, and whether the crystal can be so doped or so heated isn't calculated.", "The remaining notes are on the crystal's structure and ground state.", "The gap in r²SCAN is typically 20 to 30% too narrow, by our tests."], "structure": {"cell": {"a": 6.712, "b": 5.791, "c": 6.705, "beta": 98.4}, "sites": [["Tl", "4e", 0.1882, 0.0584, 0.3194], ["C", "4e", 0.4305, 0.597, 0.4472], ["O", "4e", 0.2447, 0.5805, 0.4516], ["O", "4e", 0.4857, 0.2411, 0.6348]], "relaxed_in": "r²SCAN", "starting_structure": "a measured one from the Crystallography Open Database"}, "values": {"net_doping_per_cm3": [1e+18, 1e+19, 1e+20, 1e+21], "seebeck_coefficient_microvolt_per_K": {"300 K": [-634, -437, -247, -98], "600 K": [-730, -532, -336, -150], "900 K": [-770, -572, -374, -179]}, "seebeck_coefficient_with_scattering_by_density_of_states_microvolt_per_K": {"300 K": [-555, -358, -171, -57], "600 K": [-667, -469, -276, -115], "900 K": [-726, -528, -332, -149]}, "seebeck_coefficient_by_axis_microvolt_per_K": {"best conducting": {"300 K": [-634, -437, -247, -90], "600 K": [-723, -525, -328, -140], "900 K": [-761, -562, -364, -169]}, "second": {"300 K": [-622, -424, -236, -94], "600 K": [-724, -525, -330, -148], "900 K": [-768, -570, -372, -179]}, "third": {"300 K": [-673, -475, -282, -127], "600 K": [-766, -568, -370, -178], "900 K": [-796, -598, -400, -200]}}, "conductivity_over_relaxation_time_1e18_per_ohm_m_s": {"300 K": [0.015, 0.15, 1.5, 12], "600 K": [0.012, 0.12, 1.2, 11], "900 K": [0.01, 0.1, 1.0, 9.2]}, "conductivity_over_relaxation_time_by_axis_1e18_per_ohm_m_s": {"best conducting": {"300 K": [0.022, 0.22, 2.1, 17], "600 K": [0.017, 0.17, 1.7, 15], "900 K": [0.014, 0.14, 1.4, 12]}, "second": {"300 K": [0.018, 0.18, 1.7, 13], "600 K": [0.013, 0.13, 1.3, 11], "900 K": [0.011, 0.11, 1.1, 9.7]}, "third": {"300 K": [0.0055, 0.055, 0.57, 6.0], "600 K": [0.006, 0.06, 0.6, 6.2], "900 K": [0.0059, 0.059, 0.58, 5.8]}}, "fermi_level_above_the_conduction_band_bottom_eV": {"300 K": [-0.12, -0.06, 0.0, 0.1], "600 K": [-0.31, -0.19, -0.07, 0.07], "900 K": [-0.52, -0.35, -0.17, 0.04]}, "conductivity_mass_in_electron_masses": {"300 K": [1.9, 1.9, 1.9, 2.3], "600 K": [2.3, 2.3, 2.4, 2.7], "900 K": [2.8, 2.8, 2.8, 3.1]}, "seebeck_mass_in_electron_masses": {"300 K": [3.0, 3.0, 3.1, 3.5], "600 K": [3.1, 3.1, 3.1, 3.1], "900 K": [2.8, 2.8, 2.8, 2.7]}, "highest_power_factor_over_relaxation_time_1e10_W_per_m_K2_s": {"300 K": 12, "600 K": 24, "900 K": 30}, "doping_at_that_power_factor_per_cm3": {"300 K": 5e+20, "600 K": 8e+20, "900 K": 1e+21}, "seebeck_coefficient_at_that_power_factor_microvolt_per_K": {"300 K": -134, "600 K": -171, "900 K": -182}, "gap_of_these_bands_eV": 3.11}, "ground_state": {"method": "r²SCAN", "program": "dft", "energy_above_hull_meV_per_atom": 43, "magnetic_order": "none"}, "notes_on_the_results": {"notes": ["The bands have a gap of 3.11 eV, against a gap of 3.16 eV without spin–orbit coupling.", "Within 0.3 eV of their bottom, the conduction bands have minima at Γ (one valley), at the zone-boundary point k = (0.5, 0.5, −0.5) (one valley, 0.03 eV higher) and at the zone-boundary point k = (0.5, 0.5, −0.5) (one valley, 0.15 eV higher). Here k is in the reciprocal axes of the conventional cell. Valleys with a barrier of under 15 meV between them count as one."]}, "run_times": {"this_property": ["r²SCAN+SOC single point with band energies, 3 runs (16 atoms, 36 k-points): from 9 s (bands at 32 k-points) to 79 s (bands at 258 k-points) on 16 vCPUs, summing to 1.8 min.", "BoltzTraP2, band interpolation and Boltzmann transport (16 atoms, 12 bands, 305 irreducible k-points): 8 s on 4 vCPUs (AMD EPYC).", "BoltzTraP2, band interpolation and search for valleys (16 atoms, 12 bands, 305 irreducible k-points): 2 s on 4 vCPUs (AMD EPYC).", "Together these used 30 vCPU-minutes."]}}